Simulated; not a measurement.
{"formula": "Ce2Pt2Cd", "space_group": "P4/mbm", "property": "altermagnetism and spin splitting", "method": {"name": "r²SCAN", "program": "dft", "known_error": "Its classing of a given order agreed with a second analysis for all 137 antiferromagnets in our tests, so it is as sure as the calculated order and structure."}, "notes": ["The values leave out spin–orbit coupling.", "The remaining notes are on the crystal's structure and ground state.", "r²SCAN leaves the 4f electron of trivalent Ce at the Fermi level, which can make an insulator a metal. A partly filled 4f shell has several states in r²SCAN, and a calculation can end in one that is up to 0.1 eV per atom above the lowest.", "r²SCAN can give a metal moments that are too large, or that the real one lacks, and can choose the wrong order."], "caution": "The crystal's structure or ground state is in some doubt; see the notes after the results.", "values": {"is_altermagnet": false, "largest_spin_moment_within_a_sphere_μB": 0.85, "best_other_order_less_best_altermagnet_meV_per_magnetic_atom": -40}, "structure": {"cell": {"a": 7.837, "c": 3.839}, "sites": [["Ce", "4g", 0.1709, 0.6709, 0], ["Pt", "4h", 0.3678, 0.8678, 0.5], ["Cd", "2b", 0, 0, 0.5]], "relaxed_in": "r²SCAN", "starting_structure": "a calculated one from the Materials Project"}, "ground_state": {"method": "r²SCAN", "program": "dft", "energy_above_hull_meV_per_atom": 0, "magnetic_order": "antiferromagnetic", "kind_of_order_is_decided_in_this_method": false}, "notes_on_the_results": {"notes": ["In the calculated order, spins are opposed in all of the Ce–Ce pairs at 3.79 Å and in all at 3.84 Å. The real crystal's pattern can be another.", "It isn't an altermagnet, since a translation takes one spin's atoms to the other's, which makes the two spins' bands the same at every k-point. Of the orders that were searched, the best altermagnet lies 40 meV per Ce higher. That compares the best order of each sort on the structure and k-points of the search's rougher runs, and so leaves out what each gains by relaxing.", "The remaining notes are on the crystal's structure and ground state.", "The magnetic order is undecided, since the lowest states are too close to rank with confidence.", "In its magnetic order, a distortion shifts atoms by up to 0.01 Å, which is averaged out in the structure that is given."]}}